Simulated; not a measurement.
{"formula": "Sr2Rh4GaSb3", "space_group": "P-4m2", "property": "Mössbauer parameters", "of": {"nucleus": "121Sb"}, "method": {"name": "r²SCAN", "program": "dft", "known_error": "In our tests its isomer shifts missed 16 measured ones by 0.5 mm/s on average, and its quadrupole couplings missed 83 measured ones of various elements, three of them Sb's, by 10% in the median."}, "notes": ["The parameters are for atoms at rest. Velocities are for the γ ray of 37.13 keV. The coupling is eQVzz, for the ground level's tabulated quadrupole moment Q of −543 mb (Stone, IAEA, INDC(NDS)-0833, 2021). A site's number counts its element's sites in the structure's order.", "The isomer shift is against InSb, from the density at the nucleus by a straight line that is fitted to the measured shifts of 16 sites. In our tests that line put InSb itself at +0.47 mm/s, and not at zero. How well it ranks similar crystals hasn't been tested.", "Spin–orbit coupling is left out, which can move the gradients at and beside Sb. In our tests it moved some heavy elements' by next to nothing, and Bi's in Bi₂Se₃ by over half."], "structure": {"cell": {"a": 4.439, "c": 10.762}, "sites": [["Sr", "2g", 0, 0.5, 0.2555], ["Rh", "1a", 0, 0, 0], ["Rh", "1b", 0.5, 0.5, 0], ["Rh", "2g", 0, 0.5, 0.6237], ["Ga", "1c", 0.5, 0.5, 0.5], ["Sb", "1d", 0, 0, 0.5], ["Sb", "2g", 0, 0.5, 0.8665]], "relaxed_in": "r²SCAN", "starting_structure": "a calculated one from the Alexandria database"}, "values": {"sites": {"Sb1": {"isomer_shift_mm_per_s": 1.86, "quadrupole_coupling_mm_per_s": 5.18, "Vzz_1e21_V_per_m2": -11.8, "asymmetry": 0, "Vzz_axis": "along c"}, "Sb2": {"isomer_shift_mm_per_s": 1.76, "quadrupole_coupling_mm_per_s": 2.53, "Vzz_1e21_V_per_m2": -5.78, "asymmetry": 0.37, "Vzz_axis": "along c (towards a neighbouring Rh)"}}, "mean_isomer_shift_mm_per_s": 1.79}, "ground_state": {"method": "r²SCAN", "program": "dft", "energy_above_hull_meV_per_atom": 17, "magnetic_order": "none"}, "notes_on_the_results": {"notes": ["By Löwdin's projections, Sb1's valence shell holds 1.41 s and 3.28 p electrons, of which the p orbital along the axis of Vzz holds 1.20 electrons, and the two across it 1.04 each on average; Sb2's valence shell holds 1.46 s and 3.38 p electrons, of which the p orbital along the axis of Vzz holds 1.13 electrons, and the two across it 1.13 each on average. These counts move charge from anions to cations, so they compare only between sites with like neighbours, and to about 0.03 electron. In our tests an imbalance of under 0.2 electron followed the gradient poorly. In a few test crystals an s electron was worth about −19 mm/s of shift, and a p electron +1."]}, "run_times": {"this_property": ["r²SCAN single point with electric field gradients (10 atoms, 1,960 k-points): 32 s on 16 vCPUs (AMD EPYC).", "r²SCAN single point with electric field gradients (10 atoms, 864 k-points): 53 s on 4 vCPUs (AMD EPYC).", "r²SCAN single point (10 atoms, 512 k-points): 42 s on 4 vCPUs (AMD EPYC).", "Together these used 15 vCPU-minutes."]}}